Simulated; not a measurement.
{"property": "adsorption energy beyond DFT", "adsorbate": "AlCl3", "adsorbate_name": "aluminium trichloride", "adsorbate_formula": "AlCl3", "surface": "bare monoclinic HfO₂(001)", "series": ["Adsorption of the methylaluminium chlorides on bare monoclinic HfO₂(001), changing the number of Cl", "Adsorption of compounds of Al on bare monoclinic HfO₂(001), changing the ligands", "Adsorption of AlCl3 on bare HfO₂, changing its form and face", "Adsorption of AlCl3 on monoclinic HfO₂(001), changing how the surface is ended"], "definition": "The energy of the slab with one adsorbate, less those of the relaxed clean slab and the free adsorbate, so that a negative one means binding. It has no zero-point, thermal or spin–orbit term.", "slab": "The slab was cut from the bulk crystal, with 4 trilayers, of which the lowest is held. Its back is bare and relaxed. Its cell has 64 O and 32 Hf, and one adsorbate on one side, which is 0.95 per nm².", "structures": "A value beyond DFT is from single points on r²SCAN+rVV10's lattice and structures, and not at its own minimum. The structure with the adsorbate is the lowest found in which it stays whole, from poses that learned potentials proposed. 2 of its Cl are each bonded to 2 Hf of the surface; its Al is bonded to 2 O of the surface.", "methods": {"RPA": "Exact exchange and the RPA's correlation on PBEsol's orbitals, with PAW, cutoffs of 570 eV for the orbitals and 200 eV for the response, and the DFT code's own corrections for that cutoff and for the mesh. It takes the whole slab, without spin, in a cell 24 Å high, with the Γ point, and the free adsorbate in a box. rSE adds renormalised single excitations.", "the functionals": "Plane-wave PAW DFT, with a dipole correction and Gaussian smearing of 0.01 eV, extrapolated to none. r²SCAN+rVV10 relaxed the slabs at a cutoff of 570 eV with the Γ point. rev-vdW-DF2, RPBE-D3, HSE06-D3 and ωB97M-V are self-consistent single points on those structures, at 510 eV (570 for ωB97M-V). D3 is the dftd3 library's, with zero damping for RPBE and Becke–Johnson damping for HSE06. The free adsorbate is in a box, at Γ. The DFT code's cutoffs are the middle of a smooth edge, and its single points have its search for lower electronic states. The slab's runs have no spin, and that with the adsorbate was tested for a magnetic state."}, "known_errors": {"beyond DFT": "This sort of face and adsorbate is unchecked against measurements. Against 13 measured energies of small molecules on bare TiO₂, RPA+rSE erred by 0.23 eV (29%) on average, nearly all by binding too strongly, which missed our marks; RPA erred by 0.06 eV (8%) on average, which met our marks; r²SCAN+rVV10 erred by 0.14 eV (18%) in the same cases. rSE can overshoot in bonds to a metal with an empty d shell. In 76 adsorptions on covalent faces, mostly weak ones (with a median of 0.4 eV), correcting a cluster to CCSD(T) moved RPA+rSE by 0.03 eV (6%) on average, and the RPA alone lay 0.09 eV (17%) from the result. In tests of convergence alone, a finer mesh or a higher response cutoff moved the RPA by 0.01 eV (1%) on average.", "the functionals": "Against 25 measured energies of small molecules on bare MgO, TiO₂ and ZnO, r²SCAN+rVV10 passed our check. It missed them by 0.12 eV on average (20% of their mean), always binding too strongly, and changes between like cases by 0.08 eV (23%). The other methods' errors in the energies were 9% in rev-vdW-DF2, 17% in RPBE-D3, 24% in HSE06-D3 and 19% in ωB97M-V. None of those adsorbates had Al or Cl, so this case counts as unchecked. In 76 adsorptions of molecules on silicon and, less often, its oxide and nitride, mostly weak ones, the mean differences from our values corrected to CCSD(T) were 8% (0.05 eV) for r²SCAN+rVV10, 10% for rev-vdW-DF2, 12% for ωB97M-V, 15% for RPBE-D3 and 17% for HSE06-D3. In 70 random cases, two searches that were at least as thorough as this one differed by over 0.05 eV in five (by up to 1.2 eV, or about 50%), and in a sixth only one of them found a minimum with the molecule whole. So a lower structure is missed in a few per cent or more. In 25 cases, 1.3 to 2 times the area moved the energy by 0.02 eV on average (1%), and 0.19 at most. In 27 cases on nine crystalline faces, a slab half as thick again moved it by 0.01 eV on average (1%) and 0.08 at most, but on rutile TiO₂(110) the thickness moved it by up to 0.3 eV (12%)."}, "notes": ["The energies count from a single molecule, but its vapour can be largely dimers or larger clusters, from which it would bind less strongly.", "The energies here count from a higher, metastable form.", "In r²SCAN+rVV10 the search also met a lower product of a reaction, so the whole adsorbate is at best metastable."], "adsorption_energy_eV": {"RPA+rSE": -3.6, "RPA": -3.38, "r²SCAN+rVV10": -3.65, "rev-vdW-DF2": -3.08, "RPBE-D3": -2.55, "HSE06-D3": -3.84, "ωB97M-V": -3.74}, "agreement": "All the methods agree on the sign.", "parts_of_RPA+rSE_eV": {"without_correlation": -1.82, "RPA_correlation": -1.56, "single_excitations": -0.22}, "structure": {"about": "In Å, from the slab's nearest atom, with z along the outward normal.", "cell_ang": [[10.179, 0.0, 0.0], [0.0, 10.368, 0.0], [0.0, 0.0, 31.0]], "adsorbate": ["Al 0.89 1.04 1.21", "Cl -0.78 2.56 1.34", "Cl 2.72 -0.51 1.13", "Cl 0.90 0.77 3.33"], "nearest_atoms_of_the_slab": ["O 0.00 0.00 0.00", "O 1.93 2.14 0.18", "Hf 3.48 0.99 -0.76", "Hf -1.88 1.31 -0.70", "O -3.26 2.47 0.06", "Hf 1.11 -1.52 -0.93", "O 1.99 -3.04 0.08", "O 5.18 -0.01 -0.33", "O -0.56 2.42 -1.62", "O -0.22 5.11 -0.21", "Hf 0.87 3.67 -0.98", "O 2.67 -0.44 -1.95"]}, "run_times": ["the RPA on PBEsol's orbitals, in the DFT code (100 atoms): 58 s on one H100.", "the RPA on PBEsol's orbitals, in the DFT code (96 atoms): 47 s on one H200.", "the RPA on PBEsol's orbitals, for the free adsorbate, in the DFT code (4 atoms): 21 s on one H100."]}